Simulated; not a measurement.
{"formula": "LiV2Se4", "space_group": "C2/m", "property": "magnetic ground state among collinear orders", "method": {"name": "r²SCAN", "program": "dft", "known_error": "On metals of V to Ni other than oxides and halides in our tests, it told rightly whether a magnet has a net moment or is an antiferromagnet in 82 of 96, made strong magnets' net moments 14% too large on average, and gave moments to 13 of 22 that have no magnetic order. Its competing phases and elements may have used any of our builds. Put on one zero, their energies agreed within 0.13 meV per atom in nine of ten, but about one magnetic run in fifty ended in another state."}, "notes": ["The moments are spins alone, and a site's is that within a sphere whose radius is about 0.4 of its atom's shortest bond.", "A label such as Se1 counts that element's sites, in the structure's order.", "The polarisation is averaged over about 0.1 eV.", "Moments that are too large can reverse the polarisation's sign, as they do in iron.", "In our tests r²SCAN made most magnetic metals' net moments too large, a few by over half. A weak moment can be several times too large, and even a large one may not be real.", "Without a U, r²SCAN can turn an insulating sulfide or selenide with moments into a metal, as r²SCAN did GaV₄S₈ in our tests, though most such metals had no gap in HSE06 either."], "caution": "Some of these results are doubtful; see the notes after them.", "structure": {"cell": {"a": 14.088, "b": 3.509, "c": 6.229, "beta": 112.93}, "sites": [["Li", "2a", 0, 0, 0], ["V", "4i", 0.2497, 0, 0.2699], ["Se", "4i", 0.1439, 0, 0.8262], ["Se", "4i", 0.3718, 0, 0.6869]], "relaxed_in": "r²SCAN", "starting_structure": "a calculated one from the Alexandria database"}, "values": {"magnetic_order": "ferromagnetic", "kind_of_order_is_decided_in_this_method": true, "net_moment_μB_per_formula_unit": 3.02, "magnetisation_T": 0.25, "site_moments_μB": {"V": 1.61, "Se1": -0.14, "Se2": -0.14}, "spin_polarisation_at_fermi_level_percent": 90, "list_of_orders": [{"order": "parallel spins", "energy_meV_per_magnetic_atom": 0}, {"order": "spins opposed in none of the V–V pairs at 3.36 Å, none at 3.80 Å, all at 6.50 Å and all at 7.26 Å", "energy_meV_per_magnetic_atom": 4.3}, {"order": "spins opposed in 1/4 of the V–V pairs at 3.36 Å, 1/4 at 3.80 Å, none at 6.50 Å and 1/4 at 7.26 Å", "energy_meV_per_magnetic_atom": 43}, {"order": "spins opposed in none of the V–V pairs at 3.36 Å, all at 3.80 Å, half at 6.50 Å and none at 7.26 Å", "energy_meV_per_magnetic_atom": 58}, {"order": "spins opposed in all of the V–V pairs at 3.36 Å, none at 3.80 Å, half at 6.50 Å and all at 7.26 Å", "energy_meV_per_magnetic_atom": 95}]}, "ground_state": {"method": "r²SCAN", "program": "dft", "energy_above_hull_meV_per_atom": 28}, "notes_on_the_results": {"notes": ["By their coarse meshes of k-points, the list's energies can be several meV off.", "The crystal lies 28 meV per atom above another structure of this formula, one built by analogy with a form of LiTi₂S₄, in space group C2/m too but with its atoms arranged differently.", "This is the lowest state found from 14 collinear starts. The list's distances and energies, per V, are from rougher runs with fewer k-points, on the structure relaxed from parallel spins. With the full k-points, and relaxed only where that promised a gain, the best other state lies 4.6 meV per V higher. The list leaves out further states, from +64 up.", "It isn't a half-metal: the minority spin has a gap of 0.45 eV, but the Fermi level lies 0.17 eV below it."]}}